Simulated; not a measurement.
{"formula": "Ti2Nb8Mo", "space_group": "C2/m", "property": "plasma frequency and Fermi velocity", "method": {"name": "r²SCAN", "program": "The DFT code and BoltzTraP2 26.3.1", "known_error": "In our tests on 28 metals, its plasma frequencies missed the measured ones by 13% in the median and were mostly too high, most of all in the magnets Fe and FeSn, at 1.7 and 2.6 times the measured."}, "notes": ["BoltzTraP2 interpolated the bands from 12844 irreducible k-points. The sums over the Fermi surface are at 300 K, without spin–orbit coupling. The plasma frequency is Drude's, unscreened. All electrons are taken to have one mean free path λ, which isn't calculated. Correlations that make electrons heavier are left out."], "structure": {"cell": {"a": 15.482, "b": 4.617, "c": 5.41, "beta": 90.3}, "sites": [["Ti", "4i", 0.2739, 0, 0.3636], ["Nb", "4i", 0.0906, 0, 0.4414], ["Nb", "4i", 0.1792, 0, 0.8998], ["Nb", "4i", 0.3588, 0, 0.8278], ["Nb", "4i", 0.4572, 0, 0.2687], ["Mo", "2a", 0, 0, 0]], "relaxed_in": "r²SCAN", "starting_structure": "a calculated one from the Alexandria database"}, "values": {"plasma_frequency_eV": 4.53, "rms_fermi_velocity_1e5_m_per_s": 3.35, "resistivity_times_mean_free_path_1e-16_ohm_m2": 9.04, "lowest_plasma_frequency_eV": 4.36, "highest_plasma_frequency_eV": 4.71, "resistivity_times_mean_free_path_along_best_axis_1e-16_ohm_m2": 8.78, "resistivity_times_mean_free_path_along_worst_axis_1e-16_ohm_m2": 9.48}, "ground_state": {"method": "r²SCAN", "program": "dft", "energy_above_hull_meV_per_atom": 21, "magnetic_order": "none"}, "notes_on_the_results": {"notes": ["The plasma frequency is 4.71 eV at 21° from the normal to the ab plane, 4.50 along b and 4.36 along [10−1], with a root mean square of 4.53. On their own k-mesh, these sums have 1.23 states per eV and atom at the Fermi level.", "The resistivity times λ is 8.78 × 10⁻¹⁶ Ω m² along b, 8.88 at 25° from the normal to the ab plane and 9.48 at 6° from [10−1], with a harmonic mean of 9.04."]}, "run_times": {"this_property": ["r²SCAN single point with band energies, 44 runs (11 atoms, 240 k-points): from 11 s (bands at 383 k-points) to 33 s (bands at 611 k-points) on 16 vCPUs (AMD EPYC), summing to 16 min.", "BoltzTraP2, band interpolation and Boltzmann transport, 4 runs (11 atoms, 12 bands): from 5 s (113 irreducible k-points) to 32 s (2,187 irreducible k-points) on 4 vCPUs (AMD EPYC), summing to 51 s.", "BoltzTraP2, band interpolation and Boltzmann transport, 2 runs (11 atoms, 12 bands): 2.0 min (5,926 irreducible k-points) and 7.3 min (12,844 irreducible k-points) on 32 vCPUs (AMD EPYC).", "Together these used 9.2 vCPU-hours."]}}